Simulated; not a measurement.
{"formula": "SrNiF6", "space_group": "R-3m", "property": "Raman spectrum", "method": {"name": "harmonic modes at Γ, from force constants and Born charges by perturbation theory in r²SCAN+U, and Raman tensors by perturbation theory in r²SCAN, with Placzek's formula for a powder's areas at 532 nm and 300 K, off resonance", "program": "The DFT code, with our own scripts for the modes, their symmetries and their areas", "known_error": "In our tests on 40 insulators, half of 110 measured Raman lines were met within 1.4%, and nine in ten within 7%; none of those crystals had an imaginary mode at Γ."}, "notes": ["Strongest means of largest area. Widths aren't calculated, and a narrow line may stand taller.", "Only a few kinds of bond are examined in naming a mode's motion, so it may also stretch others.", "The remaining notes are on the crystal's structure and ground state.", "In a compound of low-spin Fe, Co or Ni without moments, the gap in r²SCAN+U can be too wide as well as too narrow."], "caution": "Some of these results are doubtful; see the notes after them.", "values": {"lines_allowed_by_symmetry": 5, "strongest_line_cm-1": null, "strongest_line_percent_of_area": null, "strongest_line_efficiency_1e-9_per_cm_per_sr": null, "total_efficiency_1e-9_per_cm_per_sr": null, "lines": [{"frequency_cm-1": 154, "symmetry": "Eg", "area_percent_of_strongest": null, "kinetic_energy_and_motion": "F 100%; turns NiF₆ groups"}, {"frequency_cm-1": 318, "symmetry": "Eg", "area_percent_of_strongest": null, "kinetic_energy_and_motion": "F 100%; bends NiF₆ groups"}, {"frequency_cm-1": 320, "symmetry": "A1g", "area_percent_of_strongest": null, "kinetic_energy_and_motion": "F 100%; bends NiF₆ groups"}, {"frequency_cm-1": 546, "symmetry": "Eg", "area_percent_of_strongest": null, "kinetic_energy_and_motion": "F 100%; stretches Ni–F antisymmetrically"}, {"frequency_cm-1": 603, "symmetry": "A1g", "area_percent_of_strongest": null, "kinetic_energy_and_motion": "F 100%; stretches Ni–F symmetrically"}], "optical_modes_by_where_symmetry_allows_them": {"Raman": "2A1g + 3Eg", "infrared": "3A2u + 4Eu", "neither Raman nor infrared": "A1u + A2g"}, "mean_electronic_permittivity": 2.97}, "structure": {"cell": {"a": 7.106, "c": 6.626}, "sites": [["Sr", "3a", 0, 0, 0], ["Ni", "3b", 0, 0, 0.5], ["F", "18h", 0.115, 0.885, 0.6615]], "relaxed_in": "r²SCAN+U (U = 2.4 eV on Ni)", "starting_structure": "a measured one from the Crystallography Open Database"}, "ground_state": {"method": "r²SCAN+U", "program": "dft", "energy_above_hull_meV_per_atom": 0, "magnetic_order": "none"}, "notes_on_the_results": {"notes": ["By the unsettled areas, the line of largest area, at 603 cm⁻¹ and of symmetry A1g, has an efficiency of 784 × 10⁻⁹ per cm and steradian, and 47% of the area of all the lines. Together, they have 1677 × 10⁻⁹ per cm and steradian.", "The line at 546 cm⁻¹ is 79% as strong as the strongest, so the calculation's error could make them change places.", "No strongest line or area counts as a value, since the structure is unstable as calculated.", "In the vibration at 603 cm⁻¹, with the largest move of an atom taken as 0.1 Å, the first-order changes of length include +0.10 Å for Ni–F (1.77 Å long) and −0.09 to 0.00 Å for Sr–F (2.65 to 2.69 Å long, and changing most at 2.69).", "With a least direct gap of only 2.15 eV in r²SCAN, the Raman strengths are rough, and in our test a gap of 1.2 eV gave ZnO the wrong strongest line. They grow fast as a gap narrows, so any error in the gap shows in them, and a laser of 2.33 eV that is near the real gap, or above it, gives other strengths, by resonance.", "An imaginary frequency means that in r²SCAN+U the crystal would distort along that vibration. Moving the atoms along the vibration at 47i cm⁻¹ would lower the space group to R-3.", "An imaginary mode, A2g at 47i cm⁻¹, isn't Raman-active, and so isn't among the lines.", "Its harmonic spectrum, by frozen waves, has a mode of 47i cm⁻¹ at Γ, so the crystal may distort at 0 K, and all of this is for the undistorted structure."]}, "run_times": {"this_property": ["r²SCAN+U DFPT Γ-point phonons, permittivity and Born charges with their ground state (8 atoms, 160 k-points, further k-points of its own for the field's response): 22 s on 16 vCPUs (Intel Xeon).", "r²SCAN DFPT Raman tensors and χ⁽²⁾ with their ground state (8 atoms, 5×5×5 k-mesh, further k-points of its own for the field's response): 22 s on 16 vCPUs (AMD EPYC).", "r²SCAN single point, 2 runs (8 atoms): 5 s (100 k-points) and 9 s (432 k-points) on 4 vCPUs (AMD EPYC).", "r²SCAN single point with band energies, 2 runs (8 atoms, 432 k-points): 6 s (bands at 30 k-points) and 11 s (bands at 82 k-points) on 4 vCPUs (AMD EPYC).", "Together these used 14 vCPU-minutes."]}}